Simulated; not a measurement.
{"material": "amorphous In₆₉Ga₃₁ oxide", "family": "amorphous oxide semiconductors", "design": {"base": "In", "second": "Ga", "second_percent": 31, "third": null, "third_percent": 0, "fourth": null, "fourth_percent": 0}, "nominal_atomic_percent": {"Ga": 12.4, "In": 27.6, "O": 60.0}, "method": "The learned potential PET-MAD-S 1.6 cooled 6 melts of about 100 atoms (starting temperature 3200 to 3700 K) at 70 to 82 K/ps, with its pressure corrected to DFT's, to 45% of their starting temperature, and then to 300 K in a few ps. r²SCAN+rVV10 then relaxed each glass's atoms and volume at 0 K. Springs kept the hot anions from pairing. So fast a quench leaves more disorder than a real glass has, and the composition may really crystallise or unmix. VASP then calculated the cells in r²SCAN+rVV10 at one k-point, without spin. A cell counts as relaxed if no force is over 0.15 eV/Å. A learned potential proposes how the ions follow a strain or a field, and directions in which it slides are pinned. That can leave one cell's modulus a fifth too high. The moduli are Voigt's averages, an upper bound. Neighbours are counted within 1.32 times the cation's usual distance to its three nearest anions, and their means are over the cations. The mean bond length averages each kind of bond's median. The formation energy is from the elements' crystals and molecules, whose runs had their own cutoff and k-meshes, with no correction. The electrons' responses are plain r²SCAN's. ε∞ is from our DFT code, by perturbation theory on a 3×3×3 mesh, with the cells as VASP had relaxed them. The ions' part of κ is VASP's, with Born charges from a finite field at one k-point. The spectrum is VASP's, of independent electrons on a 3×3×3 mesh, with the empty bands raised by HSE06's shift. Tauc's line is fitted where α is 30,000 to 200,000 per cm, and no gap is given where it ends well below the cells' lowest transitions. The index is at 633 nm, from our DFT code's ε∞, with that spectrum's dispersion.", "check_against_measurements": {"summary": "Against measurements on dense films and bulk glasses of oxides and oxynitrides, this method's mean error, and its root-mean-square error in a change, were: density 1% low and 5% (45 cases); Young's modulus 18% low and 21% (29 cases); index 1% high and 3% (34 cases); dielectric constant κ 3% low and 37% (76 cases); Tauc gap 13% low and 23% (31 cases, and 1 with no value). Over amorphous materials of all sorts, they were 1% high and 2% for 50 bond lengths, and 1% high and 13% for 53 coordination numbers. No formation energy or thermal conductivity was compared. Those cases had ε∞ from VASP's finite field at one k-point, so the index and κ with our DFT code's ε∞ haven't been compared with measurements.", "properties": {"density": {"bar": "met", "least_change_taken_as_resolved": "12%"}, "Young's modulus": {"bar": "missed, with an error in a change of 21% (23% among films), against a bar of 11% and 64% for predicting no change", "least_change_taken_as_resolved": "26%"}, "refractive index": {"bar": "missed, with an error in a change of 4.1% among films, against a bar of 3.5% and 19% for predicting no change", "least_change_taken_as_resolved": "7%"}, "dielectric constant κ": {"bar": "missed, with an error in a change of 37% (45% among films), against a bar of 15% and 90% for predicting no change", "least_change_taken_as_resolved": "57%"}, "mean bond length": {"bar": "missed, with an error in a change of 2.7% among films, against a bar of 2% and 22% for predicting no change", "least_change_taken_as_resolved": "4%"}, "mean coordination number": {"bar": "missed, with an error in a change of 13% (15% among films), against a bar of 10% and 69% for predicting no change", "least_change_taken_as_resolved": "17%"}}}, "density_g_per_cm3": {"mean": 6.378, "standard_error": 0.048, "cells": 6}, "youngs_modulus_gpa": {"mean": 109.33, "standard_error": 3.289, "cells": 6}, "refractive_index": {"mean": 2.117, "standard_error": 0.012, "cells": 4}, "static_dielectric_constant": {"mean": 15.033, "standard_error": 0.586, "cells": 4}, "mean_coordination": {"mean": 5.254, "standard_error": 0.036, "cells": 6}, "mean_bond_length_angstrom": {"mean": 2.09, "standard_error": 0.004, "cells": 6}, "formation_energy_ev_per_atom": {"mean": -1.845, "standard_error": 0.005, "cells": 6}, "reuss_lower_bound_on_youngs_modulus_gpa": 101.366, "neighbours": {"Ga": {"O": {"number": 4.486, "median_distance_angstrom": 1.891}}, "In": {"O": {"number": 5.596, "median_distance_angstrom": 2.161}}, "O": {"Ga": {"number": 0.922, "median_distance_angstrom": 1.891}, "In": {"number": 2.581, "median_distance_angstrom": 2.161}}}, "notes_on_the_results": {"remarks": ["HSE06's highest filled and lowest empty levels at Γ, which may be a defect's, lie 2.47, 2.25, 2.47, 2.60 eV apart in the cells. It puts the six levels on each side of the gap 1.10 eV further apart, on average, than r²SCAN does.", "No Tauc gap is given, since the fitted line ends below the cells' lowest transitions.", "The cells' own indices are 2.145, 2.127, 2.104, 2.093, and those cells' mean density is 6.402 g/cm³."]}, "run_times": ["melt and quench on the learned potential PET-MAD-S 1.6 (100 atoms): 5,705 s on 4 vCPUs (Intel Xeon).", "r²SCAN response to a field in our DFT code, 4 runs (100 atoms): 27 to 30 s each on one H100."]}